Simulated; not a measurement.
{"formula": "BaZr2F10", "space_group": "C2/c", "property": "point defect", "of": {"defect": "Ba vacancy"}, "method": {"name": "r²SCAN supercell at one k-point, searched from several starting structures in PBEsol, corrected for its size, and set against HSE06's band edges", "program": "VASP 6.6.1, with our DFT code for the band edges and the permittivity, and pydefect 0.10.1 for the correction"}, "notes": ["Charges from +4 to −2 were calculated, in a supercell of 78 atoms whose images lie 11.5 Å apart. There, at one mean-value k-point, away from Γ, VASP relaxed 48 defect structures with PBEsol, and then, with r²SCAN, the best at each charge that the defect held. A relaxation stops, often at its first step in the second functional, once it is predicted to gain under 4 meV more in the first or 8 meV in the second, and that gain is counted. One that runs out of steps may have up to 50 meV left. The size correction (after Kumagai and Oba) uses a static permittivity of 7.5 to 8.8 by axis.", "Only the nearest neighbours are listed, so longer bonds may be left out.", "The remaining notes are on the crystal's structure and ground state.", "The gap of a halide in r²SCAN is typically 25 to 35% too narrow, by our tests."], "caution": "Some of these results are doubtful; see the notes after them.", "values": {"stable_charges": null, "transition_levels": null, "formation_energy_with_fermi_level_at_valence_band_top_eV": null, "formation_energy_with_fermi_level_in_mid_gap_eV": null}, "structure": {"cell": {"a": 6.074, "b": 15.644, "c": 8.779, "beta": 106.65}, "sites": [["Ba", "4e", 0, 0.0699, 0.25], ["Zr", "8f", 0.1874, 0.3447, 0.0972], ["F", "4e", 0, 0.2988, 0.25], ["F", "4e", 0, 0.7987, 0.25], ["F", "8f", 0.1121, 0.3602, 0.5636], ["F", "8f", 0.1487, 0.2068, 0.0701], ["F", "8f", 0.194, 0.0552, 1.0001], ["F", "8f", 0.2412, 0.4328, 0.2663]], "relaxed_in": "r²SCAN", "starting_structure": "a measured one from the Crystallography Open Database"}, "ground_state": {"method": "r²SCAN", "program": "our DFT code", "energy_above_hull_meV_per_atom": 14, "magnetic_order": "none"}, "notes_on_the_results": {"notes": ["The band edges are HSE06's, by our DFT code, 8.3 eV apart. Aligned by the mean electrostatic potential, HSE06's valence-band top lies 1.04 eV below r²SCAN's, and its conduction-band bottom 0.49 eV above r²SCAN's, whose gap is 6.77 eV with the supercell's settings. Unless it is said below, a deep level stays put while those edges move, so its depth changes by that edge's shift.", "The defect's levels aren't settled, since at a charge of +4 and +1 a run didn't finish or didn't settle, and at a charge of +2 and 0 the whole cell rearranged.", "The study goes on without counting those runs of the defect, so none of the numbers below is settled. That leaves no calculated state at a charge of +4 and +1, though one there may be stable. It may lie far lower, so any formation energy below may be far too high, and any charge beyond those that were calculated is a guess. As the Fermi level rises through the gap, the defect's charge goes from +2 to −1, then −2. (+2/−1) isn't settled: at a charge of +1, a state that holds its electron may be missing. Whatever that state's energy, the charges +2 and 0 cross 1.15 eV above the valence-band top and 7.15 eV below the conduction-band bottom. (−1/−2) lies 3.40 eV above the valence-band top and 4.89 eV below the conduction-band bottom: its hole traps itself on a pair of F that were 2.66 Å apart. That comes from the closed shell's own orbital, counted from the band edge, which avoids the self-interaction that spreads such a carrier. This level moves with that edge, so HSE06's shift is no part of its depth.", "At a charge of −2, its 10 nearest F (at first 2.69 to 2.95 Å away) move by up to 0.5 Å outwards and 0.1 Å inwards. At a charge of +2, one F atom nearby moves 1.4 Å towards the site, and then has 1 F at 1.46 Å, while 3 other F atoms move 0.9 to 1.2 Å, and 4 atoms have between them formed 2 F–F bonds of 1.46 to 1.54 Å. At a charge of −1 the defect has the trapped hole. It is shared by two F, which close from 2.66 to 1.97 Å and hold 66% and 33% of its orbital.", "Formation energy, not settled: 0.16 eV with the Fermi level in mid-gap (2.24 eV at the valence-band top and −8.13 eV at the conduction-band bottom), under the conditions of growth that favour the defect most, with a chemical potential, counted from the element at 0 K, of −10.98 eV for Ba, in equilibrium with F₂ gas at 1000 K and 1 bar, solid ZrF₄ from the Materials Project and solid BaZrF₆ from the Materials Project. Under the conditions that favour it least, it costs 7.93 eV more. Where the energy is below zero, the defect would form until it had moved the Fermi level. These energies put the crystal 14 meV per atom above its competing phases of other formulas, which is within the functional's error, so it is taken as level with them, which narrows the chemical potentials' range or fixes them.", "At a charge of −1 the defect can capture an electron from the conduction-band bottom, which frees 4.89 eV. Its luminescence isn't settled, since its levels aren't, so these numbers are only for information. The atoms then move, by 5.7 amu^½ Å in mass-weighted distance, and give 2.85 eV to phonons, so the emission peaks at 2.05 eV. Of that relaxation, 0.60 eV is the correction for the cell's size, mostly for the ions' polarisation beyond it. The motion and its forces are only those within the cell. By the forces that set off that motion, the phonons' mean energy is 52 meV, and so the Huang–Rhys factor is 54. That makes the band 0.91 eV wide at half its height in the cold, and 1.04 eV at 300 K. The two states' parabolas cross 0.37 eV up, which is the classical barrier to capture without light. Any error in HSE06's gap passes into these energies.", "At a charge of +4, +2 and 0 at least one starting structure didn't settle, or rearranged the whole cell, and is left out. At a charge of 0 or above, the vacancy's holes can bond the anions around it in many ways. So further starting structures brought those anions together, or moved one towards the empty site. The most promising new structures, if any, were also relaxed in r²SCAN, and count where it finds them clearly lower. A still lower one isn't ruled out.", "These further numbers aren't settled. A state at a charge of +3 isn't counted, since this method can't put a further, loosely held hole on the same footing as the trapped first one. States at a charge of +2 and 0 aren't counted, since the whole cell rearranged. If they are counted, then by r²SCAN's own states, at +3, +2, 0, −1 and −2, without the trapped one, (+3/+2) lies 1.05 eV above the valence-band top, (+2/0) lies 1.12 eV above the valence-band top, (0/−2) lies 1.99 eV above the valence-band top and the uncounted state at a charge of +2 misses being stable by 0.38 eV. With a calculated band mass of 3.7 free-electron masses, a hydrogen-like model would bind the electron at a charge of +1 by roughly 3.1 eV, though it doesn't hold for so tight an orbit."], "on_the_method": {"known_error": "This sort of defect wasn't checked systematically, but donors' levels deeper than 0.1 eV were 0.4 eV from measured ones on average, and anion vacancies' 0.6 eV; formation energies were 0.5 eV off for Schottky and Frenkel pairs, nearly all in halides, and a like calculation of neutral oxygen vacancies was 0.8 eV off."}}, "run_times": {"this_property": ["Our DFT code, r²SCAN single point (26 atoms, 24 k-points): 19 s on 4 vCPUs (AMD EPYC).", "Our DFT code, HSE06 single point with band energies (26 atoms, 12 k-points, bands at 2 k-points): 95 s on 16 vCPUs (AMD EPYC).", "Our DFT code, r²SCAN single point with band energies (26 atoms, 60 k-points, bands at 4 k-points): 10 s on 16 vCPUs (AMD EPYC).", "Our DFT code, r²SCAN DFPT Γ-point phonons, permittivity and Born charges with their ground state (26 atoms, 24 k-points, further k-points of its own for the field's response): 78 s on 16 vCPUs (AMD EPYC).", "pydefect, finite-size charge corrections, 35 runs: 2 to 3 s each on 4 vCPUs, summing to 77 s.", "Its runs, timed or not, include those on the perfect crystal, and any on an element, but not those behind its hull of competing phases."]}}